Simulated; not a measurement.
{"series": "Core levels after adsorption of Si2Cl6 on α-Al₂O₃(0001)", "what_changes": "how the surface is ended", "about": "These values are gathered from the members' own records, and the series may have further members that aren't given here. A pair of members is compared in the methods that have both. The methods disagree on it if two put it in opposite orders, each by more than any stated margin, and it's otherwise too close to tell if one is within that margin. Signs are counted likewise. A percentage is null where the mean size is within the margin. Agreement between methods doesn't show that they're right.", "quantities": [{"quantity": "Si 2p3/2 binding energy from the clean face's vacuum level, in eV", "methods_and_checks": ["Plane-wave PAW DFT in VASP 6.6.1, as the difference of total energies with and without a core hole, corrected on a surface for the hole's periodic images. Each functional takes the same structure, which r²SCAN+rVV10 in our DFT code relaxed, mostly from a learned potential's proposal. Each element's binding energies are tied to one measured line, so the functionals' agreement on their size shows little, and it's their changes between members that test them. The runs have a frozen core, and on our test molecules r²SCAN's 2p shifts of Al, Si, P and S were on average 6 to 7% larger than all-electron PySCF's, by up to 0.6 eV, and some metals' were off by as large a share or more. A small shift whose initial- and final-state parts nearly cancel can be off by a larger one. A member with unlike atoms of an element gives the sort that its note names. Unless the quantity names an element, that atom can be of another element from one member to the next, as the one that binds comes first. Outside metals each face has its own zero, its vacuum level, so a change of binding energy between faces includes that of their potentials, and spectra wouldn't show it as it stands. Members can differ in their site and coverage, and their own records have the known errors."], "members": [{"member": "bare α-Al₂O₃(0001)", "note": "2p3/2 of Si in Si2Cl6, bonded to 3 Cl and Si; its sort is unchecked against measurements", "r²SCAN": 109.18, "HSE06": 109.33, "PBEsol": 108.96}, {"member": "hydroxylated α-Al₂O₃(0001), with 15.3 bridging OH per nm²", "note": "2p3/2 of Si in Si2Cl6, bonded to 3 Cl and Si, and to O of the surface; its own record has a doubt; its sort is unchecked against measurements", "r²SCAN": 106.23, "HSE06": 106.34, "PBEsol": 106.11}], "agreement": {"margin": 0.1, "all methods": {"on_each_member's_sign": {"agree": 2, "disagree": 0}, "on_each_pair's_order": {"agree": 1, "disagree": 0}}, "HSE06 against r²SCAN": {"on_each_member's_sign": {"agree": 2, "disagree": 0}, "on_each_pair's_order": {"agree": 1, "disagree": 0}, "mean_difference": 0.13, "mean_absolute_difference_as_percent_of_the_mean_size": 0.1, "mean_absolute_difference_in_changes_between_members_as_percent_of_their_mean_size": 1.4}, "PBEsol against r²SCAN": {"on_each_member's_sign": {"agree": 2, "disagree": 0}, "on_each_pair's_order": {"agree": 1, "disagree": 0}, "mean_difference": -0.17, "mean_absolute_difference_as_percent_of_the_mean_size": 0.2, "mean_absolute_difference_in_changes_between_members_as_percent_of_their_mean_size": 3.4}}}, {"quantity": "shift from free Si2Cl6's Si bonded to 3 Cl and Si, in eV", "methods_and_checks": ["Plane-wave PAW DFT in VASP 6.6.1, as the difference of total energies with and without a core hole, corrected on a surface for the hole's periodic images. Each functional takes the same structure, which r²SCAN+rVV10 in our DFT code relaxed, mostly from a learned potential's proposal. Each element's binding energies are tied to one measured line, so the functionals' agreement on their size shows little, and it's their changes between members that test them. The runs have a frozen core, and on our test molecules r²SCAN's 2p shifts of Al, Si, P and S were on average 6 to 7% larger than all-electron PySCF's, by up to 0.6 eV, and some metals' were off by as large a share or more. A small shift whose initial- and final-state parts nearly cancel can be off by a larger one. A member with unlike atoms of an element gives the sort that its note names. Unless the quantity names an element, that atom can be of another element from one member to the next, as the one that binds comes first. Outside metals each face has its own zero, its vacuum level, so a change of binding energy between faces includes that of their potentials, and spectra wouldn't show it as it stands. Members can differ in their site and coverage, and their own records have the known errors."], "members": [{"member": "bare α-Al₂O₃(0001)", "note": "2p3/2 of Si in Si2Cl6, bonded to 3 Cl and Si; counted from free Si2Cl6's Si bonded to 3 Cl and Si; its sort is unchecked against measurements", "r²SCAN": 0.0, "HSE06": 0.04, "PBEsol": -0.09}, {"member": "hydroxylated α-Al₂O₃(0001), with 15.3 bridging OH per nm²", "note": "2p3/2 of Si in Si2Cl6, bonded to 3 Cl and Si, and to O of the surface; counted from free Si2Cl6's Si bonded to 3 Cl and Si; its own record has a doubt; its sort is unchecked against measurements", "r²SCAN": -2.95, "HSE06": -2.95, "PBEsol": -2.94}], "agreement": {"margin": 0.1, "all methods": {"on_each_member's_sign": {"agree": 1, "disagree": 0, "too_close_to_tell": 1}, "on_each_pair's_order": {"agree": 1, "disagree": 0}}, "HSE06 against r²SCAN": {"on_each_member's_sign": {"agree": 1, "disagree": 0, "too_close_to_tell": 1}, "on_each_pair's_order": {"agree": 1, "disagree": 0}, "mean_difference": 0.02, "mean_absolute_difference_as_percent_of_the_mean_size": 1.4, "mean_absolute_difference_in_changes_between_members_as_percent_of_their_mean_size": 1.4}, "PBEsol against r²SCAN": {"on_each_member's_sign": {"agree": 1, "disagree": 0, "too_close_to_tell": 1}, "on_each_pair's_order": {"agree": 1, "disagree": 0}, "mean_difference": -0.04, "mean_absolute_difference_as_percent_of_the_mean_size": 3.4, "mean_absolute_difference_in_changes_between_members_as_percent_of_their_mean_size": 3.4}}}, {"quantity": "Cl 2p3/2 binding energy from the clean face's vacuum level, in eV", "methods_and_checks": ["Plane-wave PAW DFT in VASP 6.6.1, as the difference of total energies with and without a core hole, corrected on a surface for the hole's periodic images. Each functional takes the same structure, which r²SCAN+rVV10 in our DFT code relaxed, mostly from a learned potential's proposal. Each element's binding energies are tied to one measured line, so the functionals' agreement on their size shows little, and it's their changes between members that test them. The runs have a frozen core, and on our test molecules r²SCAN's 2p shifts of Al, Si, P and S were on average 6 to 7% larger than all-electron PySCF's, by up to 0.6 eV, and some metals' were off by as large a share or more. A small shift whose initial- and final-state parts nearly cancel can be off by a larger one. A member with unlike atoms of an element gives the sort that its note names. Unless the quantity names an element, that atom can be of another element from one member to the next, as the one that binds comes first. Outside metals each face has its own zero, its vacuum level, so a change of binding energy between faces includes that of their potentials, and spectra wouldn't show it as it stands. Members can differ in their site and coverage, and their own records have the known errors."], "members": [{"member": "bare α-Al₂O₃(0001)", "note": "2p3/2 of Cl in Si2Cl6, bonded to Si, and to Al of the surface; its sort is unchecked against measurements", "r²SCAN": 206.62, "HSE06": 206.62, "PBEsol": 206.51}, {"member": "hydroxylated α-Al₂O₃(0001), with 15.3 bridging OH per nm²", "note": "2p3/2 of Cl in Si2Cl6, bonded to Si; the mean of 2 at 202.19 and 4 at 203.66 in r²SCAN; its own record has a doubt; its sort is unchecked against measurements", "r²SCAN": 203.17, "HSE06": 203.13, "PBEsol": 203.19}], "agreement": {"margin": 0.1, "all methods": {"on_each_member's_sign": {"agree": 2, "disagree": 0}, "on_each_pair's_order": {"agree": 1, "disagree": 0}}, "HSE06 against r²SCAN": {"on_each_member's_sign": {"agree": 2, "disagree": 0}, "on_each_pair's_order": {"agree": 1, "disagree": 0}, "mean_difference": -0.02, "mean_absolute_difference_as_percent_of_the_mean_size": 0.0, "mean_absolute_difference_in_changes_between_members_as_percent_of_their_mean_size": 1.2}, "PBEsol against r²SCAN": {"on_each_member's_sign": {"agree": 2, "disagree": 0}, "on_each_pair's_order": {"agree": 1, "disagree": 0}, "mean_difference": -0.045, "mean_absolute_difference_as_percent_of_the_mean_size": 0.0, "mean_absolute_difference_in_changes_between_members_as_percent_of_their_mean_size": 3.8}}}, {"quantity": "shift from free Si2Cl6's Cl bonded to Si, in eV", "methods_and_checks": ["Plane-wave PAW DFT in VASP 6.6.1, as the difference of total energies with and without a core hole, corrected on a surface for the hole's periodic images. Each functional takes the same structure, which r²SCAN+rVV10 in our DFT code relaxed, mostly from a learned potential's proposal. Each element's binding energies are tied to one measured line, so the functionals' agreement on their size shows little, and it's their changes between members that test them. The runs have a frozen core, and on our test molecules r²SCAN's 2p shifts of Al, Si, P and S were on average 6 to 7% larger than all-electron PySCF's, by up to 0.6 eV, and some metals' were off by as large a share or more. A small shift whose initial- and final-state parts nearly cancel can be off by a larger one. A member with unlike atoms of an element gives the sort that its note names. Unless the quantity names an element, that atom can be of another element from one member to the next, as the one that binds comes first. Outside metals each face has its own zero, its vacuum level, so a change of binding energy between faces includes that of their potentials, and spectra wouldn't show it as it stands. Members can differ in their site and coverage, and their own records have the known errors."], "members": [{"member": "bare α-Al₂O₃(0001)", "note": "2p3/2 of Cl in Si2Cl6, bonded to Si, and to Al of the surface; counted from free Si2Cl6's Cl bonded to Si; its sort is unchecked against measurements", "r²SCAN": 0.16, "HSE06": 0.16, "PBEsol": 0.09}, {"member": "hydroxylated α-Al₂O₃(0001), with 15.3 bridging OH per nm²", "note": "2p3/2 of Cl in Si2Cl6, bonded to Si; the mean of 2 at -4.27 and 4 at -2.79 in r²SCAN; counted from free Si2Cl6's Cl bonded to Si; its own record has a doubt; its sort is unchecked against measurements", "r²SCAN": -3.29, "HSE06": -3.34, "PBEsol": -3.23}], "agreement": {"margin": 0.1, "all methods": {"on_each_member's_sign": {"agree": 1, "disagree": 0, "too_close_to_tell": 1}, "on_each_pair's_order": {"agree": 1, "disagree": 0}}, "HSE06 against r²SCAN": {"on_each_member's_sign": {"agree": 2, "disagree": 0}, "on_each_pair's_order": {"agree": 1, "disagree": 0}, "mean_difference": -0.025, "mean_absolute_difference_as_percent_of_the_mean_size": 1.4, "mean_absolute_difference_in_changes_between_members_as_percent_of_their_mean_size": 1.4}, "PBEsol against r²SCAN": {"on_each_member's_sign": {"agree": 1, "disagree": 0, "too_close_to_tell": 1}, "on_each_pair's_order": {"agree": 1, "disagree": 0}, "mean_difference": -0.005, "mean_absolute_difference_as_percent_of_the_mean_size": 3.8, "mean_absolute_difference_in_changes_between_members_as_percent_of_their_mean_size": 3.8}}}, {"quantity": "shift from the substrate's own line, of a surface atom that the species has changed, in eV", "methods_and_checks": ["Plane-wave PAW DFT in VASP 6.6.1, as the difference of total energies with and without a core hole, corrected on a surface for the hole's periodic images. Each functional takes the same structure, which r²SCAN+rVV10 in our DFT code relaxed, mostly from a learned potential's proposal. Each element's binding energies are tied to one measured line, so the functionals' agreement on their size shows little, and it's their changes between members that test them. The runs have a frozen core, and on our test molecules r²SCAN's 2p shifts of Al, Si, P and S were on average 6 to 7% larger than all-electron PySCF's, by up to 0.6 eV, and some metals' were off by as large a share or more. A small shift whose initial- and final-state parts nearly cancel can be off by a larger one. A member with unlike atoms of an element gives the sort that its note names. Unless the quantity names an element, that atom can be of another element from one member to the next, as the one that binds comes first. Outside metals each face has its own zero, its vacuum level, so a change of binding energy between faces includes that of their potentials, and spectra wouldn't show it as it stands. Members can differ in their site and coverage, and their own records have the known errors."], "members": [{"member": "bare α-Al₂O₃(0001)", "note": "2p3/2 of surface Al bonded to 3 O, and to Cl of the species; its sort is unchecked against measurements", "r²SCAN": 0.14, "HSE06": 0.22, "PBEsol": 0.21}, {"member": "hydroxylated α-Al₂O₃(0001), with 15.3 bridging OH per nm²", "note": "1s of surface O bonded to Al, and to Si of the species; its own record has a doubt; its sort is unchecked against measurements", "r²SCAN": 0.47, "HSE06": 0.46, "PBEsol": 0.43}], "agreement": {"margin": 0.1, "all methods": {"on_each_member's_sign": {"agree": 2, "disagree": 0}, "on_each_pair's_order": {"agree": 1, "disagree": 0}}, "HSE06 against r²SCAN": {"on_each_member's_sign": {"agree": 2, "disagree": 0}, "on_each_pair's_order": {"agree": 1, "disagree": 0}, "mean_difference": 0.035, "mean_absolute_difference_as_percent_of_the_mean_size": 14.8, "mean_absolute_difference_in_changes_between_members_as_percent_of_their_mean_size": 27.3}, "PBEsol against r²SCAN": {"on_each_member's_sign": {"agree": 2, "disagree": 0}, "on_each_pair's_order": {"agree": 1, "disagree": 0}, "mean_difference": 0.015, "mean_absolute_difference_as_percent_of_the_mean_size": 18.0, "mean_absolute_difference_in_changes_between_members_as_percent_of_their_mean_size": 33.3}}}]}